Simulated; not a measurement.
{"material": "amorphous SiO₂/largely crystalline HfO₂ with an oxide layer of 50% Dy and 50% Ge", "family": "dipole layers between amorphous silica and largely crystalline hafnia", "design": {"dopant": "Ge", "codopant": "Dy", "share": 50}, "added_cations_1e14_per_cm2": {"Dy": 3.63, "Ge": 3.63}, "method": "Learned potentials made this structure. NEP89 quenched the two films, and PET-MAD relaxed them, and then, with every mass set to 25 u, melted the middle of the stack at 5000 K, held it at 3200 K for 4.5 ps, cooled it to 1400 K in 9 ps and then to 100 K, and relaxed it. r²SCAN in our DFT code at 500 eV (PAW, Γ point, dipole correction) then relaxed it for up to 12 steps, towards 0.12 eV/Å. Atoms tagged 0 stayed where the potentials put them, and those tagged 2 moved as one body. The undoped stacks' and crystalline oxides' values were calculated beforehand in our DFT code, with the same PAW files. A threshold shift is the vacuum step of a blank, which is the same stack with a layer of HfO₂, less this stack's. The learned potential is poor for open 4f shells, so it melted Y in place of Dy, and only the DFT relaxation tells the two apart. There Dy is trivalent, with its 4f electrons held in the core, so their levels are left out of the gap.", "check_against_measurements": "This method missed its check: for six elements, differences between mean shifts were 0.32 V off, where 0.25 was allowed and predicting no change gives 0.44. That supports a large change's direction, and not its size. The other quantities are unchecked. Measured with Dy alone, in other stacks: about −0.25 V from a 1 nm cap, of which an unknown share reached the interface (Van Elshocht et al., Journal of Vacuum Science and Technology B 27, 209, 2009). No measured shift was compared for Ge.", "limits": "There is no silicon channel, gate metal or fixed charge, and the layer was put at the interface by hand. The potentials have no explicit long-range electrostatics. PET-MAD's energies favour large dipoles more than r²SCAN's do, so it probably exaggerates differences between layers. The slab's free faces can set its gap. The melt's height is fixed by an assumed volume for each oxide, which the added thickness mostly repeats.", "note": "This is one small glass. Its step scatters from glass to glass by 0.6 to 1.2 V, depending on the layer, so only the mean of many is a prediction. A state's shares are as our DFT code divides it among the atoms, and another division would give other shares.", "caution": "Some of these results are doubtful; see the notes after them.", "zero_of_the_shifts": "The blank only adds HfO₂ to HfO₂, which should shift nothing, yet its vacuum step lies 0.26 ± 0.05 V from that of the stack with no layer, for an unknown cause. So the zero of these shifts is unsure by about that much, and those from the blank were mostly more negative than the measured ones. This layer's mean shift is negative from the blank and positive from the stack with no layer, so the calculation doesn't show which way it moves a threshold.", "threshold_shift_of_all_cells_V": {"mean": -0.188, "standard_error": 0.068, "cells": 127, "mean_from_the_stack_with_no_layer": 0.074}, "r2SCAN": {"vacuum_step_hafnia_less_silica_eV": -2.079, "slab_gap_eV": 3.961, "highest_filled_state_shares": {"Si": 0.03, "O": 0.95, "Hf": 0.0, "Dy": 0.01, "Ge": 0.01}, "lowest_empty_state_shares": {"Si": 0.0, "O": 0.45, "Hf": 0.52, "Dy": 0.01, "Ge": 0.02}, "threshold_shift_V": 0.683, "largest_force_left_eV_per_angstrom": 0.093, "dopants": {"Dy": {"effective_coordination_number": 5.05, "oxygen_bond_angstrom": 2.23, "share_of_its_oxygens_on_Si": 0.47, "share_of_its_oxygens_on_Hf": 0.42}, "Ge": {"effective_coordination_number": 3.95, "oxygen_bond_angstrom": 1.75, "share_of_its_oxygens_on_Si": 0.4, "share_of_its_oxygens_on_Hf": 0.4}}, "Si_O_Si_bridges": 41, "oxygens_on_one_Si": 14, "O_O_bonds": 0}, "structure_from_the_learned_potentials": {"cell_angstrom": [10.5, 10.5, 29.0], "elements": "Si O O Si O O O O O O O O O O Si O O O O Si O Si O Si O O O Si O O Si O Si Si O O O O O Si O O Si Si Si Si Si O O O O O O Si Si O O O Si Si Si Si O O O O O O Si Si O O O O Hf O O Hf Hf O O Hf O O O O O Hf Hf O O Hf Hf O O Hf O O O O O Hf O O O Hf Hf Hf O O Hf O O O Hf O O O O O O O O Hf O Hf Hf Hf Hf O O O O O O O O Hf Hf Hf Hf O O O O O O Dy O O O O Ge O O Dy Ge O Dy O Ge Dy O O Ge O", "tags": "1001111100110100100000001010110110011001000101000001100100111100111110012212212222211111122211212111212122211212122211221122112121112212122211111111111111111111111111", "positions_angstrom": [[5.413, 5.058, 9.845], [6.033, 1.217, 6.241], [3.886, 8.082, 8.557], [3.723, 2.946, 11.099], [9.391, 9.353, 12.855], [0.051, 5.488, 9.42], [8.612, 9.847, 10.291], [8.871, 1.993, 11.452], [4.447, 2.524, 7.968], [1.002, 2.716, 5.205], [5.053, 2.42, 11.975], [0.294, 3.66, 13.315], [8.086, 0.843, 7.927], [1.564, 7.622, 9.747], [3.244, 1.565, 8.498], [6.092, 9.52, 7.774], [2.666, 3.456, 12.213], [9.304, 9.105, 7.976], [6.905, 5.936, 5.97], [1.547, 9.244, 5.808], [5.449, 5.414, 8.22], [9.769, 4.477, 8.437], [0.288, 3.91, 7.337], [2.596, 6.413, 5.931], [6.359, 10.493, 12.483], [10.462, 9.365, 5.529], [10.279, 0.966, 9.337], [6.982, 0.121, 6.944], [5.166, 6.29, 10.972], [4.074, 4.172, 10.128], [2.14, 1.703, 5.819], [1.113, 5.636, 11.688], [4.814, 6.86, 12.451], [4.805, 9.402, 8.744], [7.857, 9.764, 5.875], [9.075, 3.272, 9.198], [3.569, 6.391, 13.316], [8.753, 5.523, 7.747], [1.642, 5.239, 5.333], [4.47, 10.48, 15.625], [5.622, 3.816, 6.069], [9.032, 7.354, 5.912], [8.516, 5.862, 6.183], [10.198, 9.776, 14.222], [4.952, 2.414, 6.417], [8.853, 8.756, 11.455], [9.152, 8.893, 6.341], [4.192, 6.049, 5.912], [2.104, 0.169, 5.267], [2.278, 7.878, 5.226], [9.487, 4.816, 5.322], [3.08, 1.824, 10.098], [9.823, 7.543, 11.018], [5.515, 5.344, 6.584], [2.284, 7.912, 8.309], [5.448, 9.639, 10.179], [2.138, 6.531, 7.486], [2.01, 1.713, 7.455], [9.094, 10.447, 8.877], [0.509, 6.585, 10.473], [1.158, 4.022, 11.97], [9.849, 2.276, 10.234], [3.814, 0.082, 8.335], [1.738, 9.137, 7.412], [0.644, 3.118, 10.73], [0.851, 8.695, 14.554], [6.681, 4.262, 10.344], [4.083, 8.891, 15.498], [5.983, 9.21, 11.611], [0.465, 4.179, 5.747], [3.65, 2.209, 5.47], [7.304, 8.255, 11.647], [7.213, 10.077, 23.729], [1.965, 3.066, 23.746], [6.928, 8.329, 19.573], [1.965, 10.071, 23.734], [4.408, 6.563, 23.795], [3.129, 8.784, 19.834], [5.837, 3.066, 22.255], [9.652, 3.07, 23.792], [7.212, 3.073, 23.722], [0.592, 10.071, 22.263], [9.654, 6.573, 23.786], [0.096, 4.853, 17.847], [7.183, 7.804, 17.525], [6.302, 10.153, 20.091], [4.931, 4.588, 18.384], [4.49, 2.517, 17.683], [6.707, 4.629, 19.432], [1.965, 6.573, 23.745], [4.408, 3.061, 23.79], [0.594, 3.072, 22.272], [9.873, 4.626, 19.809], [8.377, 5.918, 19.192], [9.978, 4.821, 21.977], [8.58, 6.461, 17.227], [2.001, 8.319, 21.783], [0.608, 10.262, 20.156], [4.78, 8.356, 18.704], [2.94, 6.682, 19.486], [7.249, 8.32, 21.778], [1.231, 6.741, 18.324], [9.976, 8.322, 21.971], [0.589, 3.047, 20.134], [2.004, 4.823, 21.79], [8.507, 8.321, 23.36], [3.257, 1.314, 23.368], [7.315, 1.412, 19.558], [6.906, 2.0, 14.063], [7.251, 4.829, 21.774], [1.823, 1.36, 19.681], [4.408, 10.063, 23.793], [8.513, 5.282, 12.491], [9.654, 10.071, 23.786], [8.504, 1.321, 23.357], [7.248, 1.322, 21.771], [3.867, 0.828, 16.827], [5.965, 6.489, 20.045], [9.976, 1.324, 21.973], [4.721, 1.314, 21.971], [1.778, 2.82, 15.539], [6.109, 10.328, 15.748], [4.726, 4.817, 21.98], [3.257, 8.313, 23.368], [5.878, 2.906, 20.148], [4.333, 6.471, 18.079], [8.504, 4.821, 23.36], [10.14, 9.709, 18.427], [5.839, 10.067, 22.26], [8.353, 3.283, 19.55], [8.208, 6.788, 15.205], [7.273, 4.751, 17.214], [2.001, 1.326, 21.783], [4.725, 8.315, 21.977], [8.603, 0.587, 18.208], [7.214, 6.572, 23.739], [10.144, 7.695, 17.422], [0.595, 6.572, 22.268], [5.843, 6.567, 22.265], [3.26, 4.814, 23.373], [0.832, 2.931, 17.222], [6.149, 6.87, 13.519], [2.575, 2.845, 18.362], [0.398, 6.359, 20.129], [0.417, 0.746, 13.87], [4.158, 0.737, 14.197], [4.716, 8.482, 12.316], [2.557, 7.48, 14.861], [8.811, 8.8, 19.506], [6.845, 4.5, 14.443], [0.691, 1.081, 17.948], [9.118, 10.01, 15.434], [5.99, 4.701, 15.96], [6.384, 1.862, 17.825], [4.852, 3.407, 15.975], [7.863, 1.202, 16.061], [7.646, 5.929, 13.762], [3.417, 0.218, 19.678], [6.33, 8.186, 15.468], [2.631, 6.411, 16.878], [0.438, 2.365, 14.472], [7.447, 3.373, 12.099], [9.736, 2.555, 15.813], [5.252, 6.305, 16.151], [5.533, 1.29, 13.294], [1.678, 8.726, 18.472]]}, "structure_after_r2SCAN": {"cell_angstrom": [10.5, 10.5, 29.0], "elements": "Si O O Si O O O O O O O O O O Si O O O O Si O Si O Si O O O Si O O Si O Si Si O O O O O Si O O Si Si Si Si Si O O O O O O Si Si O O O Si Si Si Si O O O O O O Si Si O O O O Hf O O Hf Hf O O Hf O O O O O Hf Hf O O Hf Hf O O Hf O O O O O Hf O O O Hf Hf Hf O O Hf O O O Hf O O O O O O O O Hf O Hf Hf Hf Hf O O O O O O O O Hf Hf Hf Hf O O O O O O Dy O O O O Ge O O Dy Ge O Dy O Ge Dy O O Ge O", "tags": "1001111100110100100000001010110110011001000101000001100100111100111110012212212222211111122211212111212122211212122211221122112121112212122211111111111111111111111111", "positions_angstrom": [[5.348, 5.007, 9.797], [6.033, 1.217, 6.241], [3.886, 8.082, 8.557], [3.65, 2.923, 11.073], [9.123, 9.281, 12.953], [0.025, 5.509, 9.419], [8.633, 9.858, 10.313], [8.904, 1.966, 11.442], [4.447, 2.524, 7.968], [1.002, 2.716, 5.205], [4.977, 2.344, 11.901], [0.186, 3.633, 13.203], [8.086, 0.843, 7.927], [1.538, 7.637, 9.745], [3.244, 1.565, 8.498], [6.092, 9.52, 7.774], [2.613, 3.442, 12.205], [9.304, 9.105, 7.976], [6.905, 5.936, 5.97], [1.547, 9.244, 5.808], [5.449, 5.414, 8.22], [9.769, 4.477, 8.437], [0.288, 3.91, 7.337], [2.596, 6.413, 5.931], [6.249, 10.365, 12.578], [10.462, 9.365, 5.529], [10.279, 0.968, 9.31], [6.982, 0.121, 6.944], [5.086, 6.309, 10.789], [3.989, 4.155, 10.108], [2.14, 1.703, 5.819], [1.062, 5.641, 11.684], [4.643, 6.843, 12.24], [4.805, 9.402, 8.744], [7.857, 9.764, 5.875], [9.049, 3.281, 9.198], [3.404, 6.325, 13.065], [8.753, 5.523, 7.747], [1.642, 5.239, 5.333], [4.212, 10.384, 15.47], [5.622, 3.816, 6.069], [9.032, 7.354, 5.912], [8.516, 5.862, 6.183], [10.047, 9.712, 14.244], [4.952, 2.414, 6.417], [8.772, 8.739, 11.465], [9.152, 8.893, 6.341], [4.192, 6.049, 5.912], [2.104, 0.169, 5.267], [2.278, 7.878, 5.226], [9.487, 4.816, 5.322], [3.015, 1.798, 10.086], [9.807, 7.562, 11.074], [5.515, 5.344, 6.584], [2.284, 7.912, 8.309], [5.453, 9.758, 10.157], [2.138, 6.531, 7.486], [2.01, 1.713, 7.455], [9.092, 10.444, 8.877], [0.475, 6.607, 10.471], [1.117, 4.021, 11.916], [9.848, 2.274, 10.202], [3.814, 0.082, 8.335], [1.738, 9.137, 7.412], [0.649, 3.134, 10.652], [0.698, 8.62, 14.47], [6.579, 4.185, 10.34], [3.811, 8.803, 15.299], [5.899, 9.18, 11.562], [0.465, 4.179, 5.747], [3.65, 2.209, 5.47], [7.218, 8.224, 11.53], [6.689, 9.971, 23.434], [1.441, 2.96, 23.452], [6.465, 8.247, 19.284], [1.441, 9.965, 23.44], [3.885, 6.457, 23.501], [2.69, 8.624, 19.604], [5.314, 2.96, 21.96], [9.129, 2.964, 23.498], [6.689, 2.968, 23.428], [0.068, 9.966, 21.968], [9.13, 6.467, 23.492], [-0.325, 4.762, 17.589], [6.685, 7.607, 17.264], [5.855, 10.07, 19.802], [4.535, 4.508, 18.065], [4.128, 2.455, 17.432], [6.261, 4.527, 19.178], [1.441, 6.467, 23.45], [3.885, 2.955, 23.496], [0.071, 2.966, 21.977], [9.439, 4.523, 19.524], [7.926, 5.801, 18.966], [9.454, 4.715, 21.682], [8.177, 6.341, 17.015], [1.477, 8.213, 21.488], [0.09, 10.17, 19.852], [4.341, 8.28, 18.448], [2.538, 6.546, 19.199], [6.726, 8.214, 21.483], [0.826, 6.627, 18.043], [9.452, 8.216, 21.676], [0.121, 2.913, 19.816], [1.48, 4.718, 21.495], [7.984, 8.215, 23.065], [2.733, 1.208, 23.073], [6.886, 1.326, 19.307], [6.745, 1.957, 13.998], [6.727, 4.723, 21.479], [1.388, 1.193, 19.414], [3.884, 9.958, 23.498], [8.42, 5.183, 12.41], [9.13, 9.965, 23.491], [7.98, 1.215, 23.062], [6.724, 1.216, 21.476], [3.563, 0.696, 16.673], [5.487, 6.384, 19.756], [9.453, 1.218, 21.678], [4.197, 1.208, 21.677], [1.535, 2.756, 15.422], [5.858, 10.229, 15.602], [4.203, 4.711, 21.685], [2.733, 8.207, 23.074], [5.364, 2.8, 19.843], [3.958, 6.396, 17.798], [7.981, 4.715, 23.065], [9.726, 9.612, 18.009], [5.315, 9.961, 21.966], [7.887, 3.198, 19.382], [7.912, 6.718, 15.012], [6.883, 4.637, 16.911], [1.477, 1.22, 21.488], [4.201, 8.209, 21.683], [8.253, 0.594, 18.038], [6.69, 6.466, 23.444], [9.747, 7.552, 17.141], [0.071, 6.466, 21.973], [5.32, 6.461, 21.971], [2.736, 4.708, 23.078], [0.494, 2.844, 17.046], [5.967, 6.857, 13.292], [2.222, 2.708, 18.177], [-0.046, 6.259, 19.847], [0.229, 0.664, 13.791], [3.952, 0.691, 14.06], [4.551, 8.462, 12.121], [2.352, 7.326, 14.639], [8.328, 8.711, 19.074], [6.479, 4.471, 14.129], [0.342, 0.954, 17.634], [9.112, 9.963, 15.594], [5.604, 4.603, 15.643], [6.038, 1.824, 17.551], [4.485, 3.293, 15.687], [7.605, 1.15, 15.936], [7.419, 5.872, 13.552], [2.962, 0.04, 19.547], [5.989, 8.078, 15.224], [2.248, 6.302, 16.618], [0.225, 2.304, 14.319], [7.37, 3.262, 12.045], [9.452, 2.515, 15.581], [4.823, 6.199, 15.822], [5.378, 1.227, 13.237], [1.239, 8.609, 18.235]]}, "notes_on_the_results": {"known_limit": "Where our DFT code holds a lanthanide's 4f shell in the core, it uses pslibrary's PAW files with an added f projector. That projector was set by agreement with VASP, so a repeat in VASP isn't wholly independent. "}, "run_times": ["melt and quench of 2 cells with the learned potential PET-MAD, 64 runs (166 atoms): 1,964 to 5,375 s each on 4 vCPUs (AMD EPYC, Intel Xeon).", "r²SCAN relaxation in our DFT code, 128 runs (166 atoms): 105 to 1,311 s each on 16 vCPUs (AMD EPYC, Intel Xeon).", "HSE06 single point in our DFT code, 4 runs (166 atoms): 472 to 553 s each on 16 vCPUs (AMD EPYC)."]}